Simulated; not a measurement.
{"formula": "Sr2Cu2SbP", "space_group": "P-6m2", "property": "electric field gradients and quadrupole couplings", "method": {"name": "r²SCAN", "program": "our DFT code", "known_error": "In our tests on 74 crystals, 83 quadrupole couplings of various elements lay typically 10% from the measured ones, and within 25% four times in five, though small ones can be far off."}, "notes": ["The gradients are for atoms at rest. Vzz is the tensor's principal value of largest size. A coupling is the size of eQVzz/h, for the isotope's tabulated quadrupole moment Q (Stone, IAEA, INDC(NDS)-0833, 2021). A site's number counts its element's sites in the structure's order.", "Spin–orbit coupling is left out, which can move the gradients at and beside Sb. In our tests it moved some heavy elements' by next to nothing, and Bi's in Bi₂Se₃ by over half."], "caution": "Some of these results are doubtful; see the notes after them.", "structure": {"cell": {"a": 4.325, "c": 8.706}, "sites": [["Sr", "2g", 0, 0, 0.2363], ["Cu", "1c", "1/3", "2/3", 0], ["Cu", "1f", "2/3", "1/3", 0.5], ["Sb", "1d", "1/3", "2/3", 0.5], ["P", "1e", "2/3", "1/3", 0]], "relaxed_in": "r²SCAN", "starting_structure": "a calculated one from the Open Quantum Materials Database"}, "values": {"sites": {"Sr": {"Vzz_1e21_V_per_m2": -1.43, "asymmetry": 0.0, "isotope": "87Sr", "quadrupole_coupling_size_MHz": 10.5, "highest_NQR_line_MHz": 1.75}, "Cu1": {"Vzz_1e21_V_per_m2": 9.09, "asymmetry": 0.0, "Vzz_axis": "along c", "isotope": "63Cu", "quadrupole_coupling_size_MHz": 48.3, "highest_NQR_line_MHz": 24.2}, "Cu2": {"Vzz_1e21_V_per_m2": 10.5, "asymmetry": 0.0, "Vzz_axis": "along c", "isotope": "63Cu", "quadrupole_coupling_size_MHz": 55.7, "highest_NQR_line_MHz": 27.9}, "Sb": {"Vzz_1e21_V_per_m2": 2.31, "asymmetry": 0.0, "isotope": "121Sb", "quadrupole_coupling_size_MHz": 30.4, "highest_NQR_line_MHz": 9.11}, "P": {"Vzz_1e21_V_per_m2": -4.06, "asymmetry": 0.0}}}, "ground_state": {"method": "r²SCAN", "program": "our DFT code", "energy_above_hull_meV_per_atom": 52, "magnetic_order": "none"}, "repeats": [{"of": "a calculation of field gradients", "report": ["Electric field gradients at Cu, by VASP in r²SCAN, for the crystal at rest. Vzz is the tensor's principal value of largest size, in 10²¹ V/m², and η its asymmetry. C_Q is the size of eQVzz/h, for ⁶³Cu, which has spin 3/2 and Q = −220 mb. Every atom is held where it was in our DFT code's calculation of the field gradients.", "Cu1: Vzz = +9.03 along c and η = 0, so ⁶³Cu has C_Q = 48.0 MHz and its NQR line at 24.0 MHz.", "Cu2: Vzz = +10.6 along c and η = 0, so ⁶³Cu has C_Q = 56.5 MHz and its NQR line at 28.2 MHz.", "Of these sites Cu2 counts, since its gradient is the largest.", "Vzz at other sites: Sr −1.48, Sb +2.38, P −4.00.", "Spin–orbit coupling is left out, which can move the gradients at and beside Sb.", "In our tests in r²SCAN, gradients of over 10²¹ V/m² differed between the two codes by 2.5% in the median, and by 14% or more at one site in ten.", "The number of sites follows from the structure, which the repeat holds, so it isn't checked."]}], "notes_on_the_results": {"notes": ["By Löwdin's projections, Cu1's d orbitals hold 9.77 electrons, and dxy + dx²−y² − (dxz + dyz)/2 − dz² is −0.02, with z along the axis of Vzz; Cu2's d orbitals hold 9.79 electrons, and dxy + dx²−y² − (dxz + dyz)/2 − dz² is −0.02, with z along the axis of Vzz. These counts move charge from anions to cations, so they compare only between sites with like neighbours, and to about 0.03 electron. A positive imbalance makes Vzz more positive, but uneven p orbitals, which aren't counted, often outweigh it.", "At Sr, Sb and P, a coarser mesh of k-points may change the gradient by up to a quarter, or by 0.04 × 10²¹ V/m² where it is small.", "The remaining notes are on the crystal's structure and ground state.", "The ground state's bands, in r²SCAN, touch or overlap only slightly, and that functional can close a real gap."]}, "run_times": {"this_property": ["Our DFT code, r²SCAN single point with electric field gradients (6 atoms, 3,610 k-points): 12 s on 16 vCPUs (AMD EPYC).", "Our DFT code, r²SCAN single point with electric field gradients (6 atoms, 1,800 k-points): 30 s on 4 vCPUs (AMD EPYC).", "Our DFT code, r²SCAN single point (6 atoms, 864 k-points): 26 s on 4 vCPUs (AMD EPYC).", "Together these used 6.9 vCPU-minutes."]}}